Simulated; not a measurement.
{"formula": "TlAg5F6", "space_group": "C2/m", "property": "relaxed structure and formation energy", "method": {"name": "r²SCAN", "program": "our DFT code", "known_error": "On oxides and halides in our tests, it missed measured formation enthalpies by 0.07 eV per atom and volumes by 1% on average. Its competing phases and elements may have used any of our builds. Put on one zero, their energies agreed within 0.13 meV per atom in nine of ten, but about one magnetic run in fifty ended in another state."}, "notes": ["The values with spin–orbit coupling rest on a further run, with no atom moved. All the others leave it out. In our tests on six compounds, our DFT code and VASP differed by 0.01 eV per atom on average in the coupling's effect on the formation energy.", "The hull is built from a list of measured and predicted phases of these elements, in the same method. Most of those were relaxed by a learned potential and then loosely by DFT, which in a few left the potential's cell as it was.", "In our tests the cohesive energies of 22 transition metals missed by 0.4 eV per atom on average, and a compound carries its elements' errors in proportion.", "Without spin–orbit coupling, which lowers free atoms of Tl, Pb, Bi and Po, the cohesive energy is too high.", "A label such as Ag1 counts that element's sites, in the structure's order.", "The formation energy is relative to hcp Tl, fcc Ag and F₂ molecules.", "Our list of phases has no other structure of this formula, so none was compared.", "r²SCAN puts Cu's and Ag's filled d levels too high, so such a compound's gap is typically 1 to 2 eV too narrow, and can close."], "values": {"formation_energy_eV_per_atom": -1.272, "energy_above_hull_meV_per_atom": 33, "cohesive_energy_eV_per_atom": 3.08, "band_gap_eV": 1.49, "gap_is_direct": false, "least_direct_gap_eV": 1.65, "density_g_per_cm3": 7.76, "volume_Å3_per_atom": 15.3, "magnetic_order": "none", "formation_energy_with_spin_orbit_eV_per_atom": -1.254, "band_gap_with_spin_orbit_eV": 1.43, "least_direct_gap_with_spin_orbit_eV": 1.58, "dimensions_of_bonding": 3, "is_polar": false, "nearest_neighbours_Å": {"Ag–F": 2.41, "Tl–F": 2.61}, "neighbours": {"Tl": "6 F (2 at 2.61 and 4 at 2.71 Å) and 2 Ag at 3.18 Å [TlF₆ octahedron, angles 85 to 95°]", "Ag1": "6 F (2 at 2.41 and 4 at 2.47 Å) [AgF₆ octahedron, angles 83 to 97°]", "Ag2": "6 F (2 at 2.42, 2 at 2.45 and 2 at 2.55 Å) and 1 Tl at 3.18 Å [AgF₆ octahedron, angles 81 to 112°]", "Ag3": "6 F (2 at 2.42, 2 at 2.50 and 2 at 2.52 Å) and 1 Ag at 2.89 Å [AgF₆ octahedron, angles 81 to 110°]", "F1": "5 Ag (1 at 2.41, 2 at 2.45 and 2 at 2.52 Å) and 1 Tl at 2.61 Å", "F2": "5 Ag at 2.42 to 2.55 Å and 1 Tl at 2.71 Å"}, "lowest_mixture_of_other_formulas": [{"formula": "TlAg2F5", "space_group": "Pnma", "share_of_atoms": 0.513, "formation_energy_eV_per_atom": -1.617, "structure_is_from": "Alexandria"}, {"formula": "Ag2F", "space_group": "P-3m1", "share_of_atoms": 0.423, "formation_energy_eV_per_atom": -0.847, "structure_is_from": "the Materials Project"}, {"formula": "Tl3AgF6", "space_group": "P2_1/c", "share_of_atoms": 0.064, "formation_energy_eV_per_atom": -1.841, "structure_is_from": "Alexandria"}], "energy_above_that_mixture_meV_per_atom": 33}, "structure": {"cell": {"a": 5.911, "b": 10.047, "c": 6.485, "beta": 107.58}, "sites": [["Tl", "2a", 0, 0, 0], ["Ag", "2d", 0, 0.5, 0.5], ["Ag", "4g", 0, 0.3164, 0], ["Ag", "4h", 0, 0.1438, 0.5], ["F", "4i", 0.2957, 0, 0.7707], ["F", "8j", 0.2302, 0.3186, 0.7255]], "relaxed_in": "r²SCAN", "before_relaxation": {"source": "a calculated one from the Alexandria database", "space_group": "C2/m", "cell": {"a": 6.25, "b": 10.693, "c": 6.288, "beta": 108.82}, "sites": [["Tl", "2a", 0, 0, 0], ["Ag", "2d", 0, 0.5, 0.5], ["Ag", "4g", 0, 0.3294, 0], ["Ag", "4h", 0, 0.1598, 0.5], ["F", "4i", 0.2692, 0, 0.7438], ["F", "8j", 0.2352, 0.3235, 0.7405]]}}, "notes_on_the_results": {"notes": ["DFT reaches this structure both by itself and after a learned potential has taken the relaxation's first steps. No distortion of lower symmetry was looked for, except any that an order of spins or orbitals brings, so the crystal may be unstable against one.", "Through its 6 F, Tl shares edges with 12 Ag, and corners with 6 Ag. Through their 6 F, Ag1 and Ag3 each share edges with 2 Tl and 10 Ag, and corners with 2 Tl and 4 Ag (Ag–F–Ag 165 to 169°). Through its 6 F, Ag2 shares edges with 3 Tl and 9 Ag, and corners with 6 Ag (Ag–F–Ag 165 to 169°).", "No moments survive from a start with parallel spins.", "The band gap is indirect, from a point near k = (0.25, 1, 0.25) to the zone-boundary point k = (0, 0, 0.5). The least direct gap lies at the zone-boundary point k = (0, 0, 0.5). Here k is in the reciprocal axes of the conventional cell."]}, "run_times": {"relaxation_and_ground_state": ["The learned potential PET-MAD, first guess at the structure, which DFT may not use (12 atoms): 16 s on 4 vCPUs (Intel Xeon).", "Our DFT code, r²SCAN single point, 4 runs (12 atoms): from 10 s (32 k-points) to 24 s (192 k-points) on 4 vCPUs (Intel Xeon), summing to 74 s.", "Our DFT code, r²SCAN relaxation, 3 runs (12 atoms): from 12 s (32 k-points, 3 steps) to 25 s (60 k-points, 6 steps) on 4 vCPUs (Intel Xeon), summing to 57 s.", "Our DFT code, r²SCAN single point with band energies (12 atoms, 60 k-points, bands at 120 k-points): 7 s on 16 vCPUs (Intel Xeon).", "Our DFT code, r²SCAN single point with band energies (12 atoms, 60 k-points, bands at 31 k-points): 18 s on 4 vCPUs (Intel Xeon).", "Our DFT code, r²SCAN+SOC single point with band energies (12 atoms, 32 k-points, bands at 12 k-points): 7 s on 16 vCPUs (AMD EPYC).", "Together these used 15 vCPU-minutes."]}}